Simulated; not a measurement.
{"formula": "Ti4InBi", "space_group": "Cmmm", "property": "magnetic ground state among collinear orders", "method": {"name": "r²SCAN", "program": "dft", "known_error": "On metals with no moment on V to Ni or in an f shell in our tests, it told rightly whether a magnet has a net moment or is an antiferromagnet in 4 of 7, gave moments to 7 of 18 that have no magnetic order, and made weak magnets' moments several times too large. Its competing phases and elements may have used any of our builds. Put on one zero, their energies agreed within 0.13 meV per atom in nine of ten, but about one magnetic run in fifty ended in another state."}, "notes": ["The moments are spins alone, and a site's is that within a sphere whose radius is about 0.4 of its atom's shortest bond.", "A label such as Ti1 counts that element's sites, in the structure's order.", "The values with spin–orbit coupling rest on a further run, with no atom moved and the spins started along c. All the others leave it out."], "caution": "Some of these results are doubtful; see the notes after them.", "structure": {"cell": {"a": 4.989, "b": 9.339, "c": 4.883}, "sites": [["Ti", "4i", 0, 0.3244, 0], ["Ti", "4j", 0, 0.1719, 0.5], ["In", "2a", 0, 0, 0], ["Bi", "2c", 0.5, 0, 0.5]], "relaxed_in": "r²SCAN", "starting_structure": "a calculated one from the Open Quantum Materials Database"}, "values": {"magnetic_order": "antiferromagnetic", "kind_of_order_is_decided_in_this_method": false, "net_moment_μB_per_formula_unit": 0.0, "site_moments_μB": {"Ti1": [0.66, -0.66], "Ti2": [0.67, -0.67]}, "with_spin_orbit": {"sizes_of_spin_moments_μB": {"Ti": 0.66}}, "without_it_on_the_same_k_points": {"sizes_of_spin_moments_μB": {"Ti": 0.66}}, "list_of_orders": [{"order": "spins opposed in none of the Ti1–Ti1 pairs at 2.84 Å, all of the Ti1–Ti2 pairs at 2.85 Å, all of the Ti2–Ti2 pairs at 3.16 Å and none of the Ti1–Ti1 pairs at 4.94 Å", "energy_meV_per_magnetic_atom": -4.6}, {"order": "the ground state's order (spins opposed in all of the Ti1–Ti1 pairs at 2.84 Å, none of the Ti1–Ti2 pairs at 2.85 Å, all of the Ti2–Ti2 pairs at 3.16 Å and none of the Ti1–Ti1 pairs at 4.94 Å)", "energy_meV_per_magnetic_atom": -4.5}, {"order": "spins opposed in all of the Ti1–Ti1 pairs at 2.84 Å, 1/4 of the Ti1–Ti2 pairs at 2.85 Å, half of the Ti2–Ti2 pairs at 3.16 Å and 1/4 of the Ti1–Ti1 pairs at 4.94 Å (0.3 to 0.7 μB on Ti)", "energy_meV_per_magnetic_atom": -3.9}, {"order": "parallel spins (0.2 μB on only half of the Ti)", "energy_meV_per_magnetic_atom": 0}]}, "ground_state": {"method": "r²SCAN", "program": "dft", "energy_above_hull_meV_per_atom": 57}, "notes_on_the_results": {"notes": ["By their coarse meshes of k-points, the list's energies can be several meV off.", "The magnetic order is undecided, since the lowest states are too close to rank with confidence. One of them has a net moment of 0.3 μB per formula unit, and the values are for another. Spins are parallel out to 2.83 Å, and opposed in all of the Ti1–Ti1 pairs at 2.85 Å and in all of the Ti2–Ti2 pairs at 2.89 Å. DFT often gives a metal weak moments that the real one lacks, so this one's may not be real.", "This is the lowest state found from 15 collinear starts. The list's distances and energies, per Ti, are from rougher runs with fewer k-points, on the structure relaxed from parallel spins. With the two compared states relaxed and with the full k-points, this state lies 10.8 meV per Ti below parallel spins. The order that is lowest in the list has no final run to set against this one, so the pattern of the opposed spins is in doubt. The list leaves out further states, from −0.4 up."]}}